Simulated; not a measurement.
{"formula": "HfZrCoRh", "space_group": "F-43m", "property": "orbital make-up of the electronic states", "method": {"name": "r²SCAN, with Löwdin's projections of the states", "program": "our DFT code", "known_error": "In our tests on 61 crystals, our DFT code and VASP agreed within 0.05 eV on a centre and 1 point on a share nine times in ten, but another choice of orbitals often changes a share by 10 to 60% of itself, and typically moves a centre by 0.1 eV, or by 0.3 for an early metal's d and 0.7 for a metal's p."}, "notes": ["Our DFT code projects the states on free atoms' orbitals, made orthogonal by Löwdin's method, and our own script averages over energy, so counts and shares are approximate.", "A shell's centre is the mean energy of the middle 80% of its filled states, over all its element's atoms, and its marks are the means around their 10% and 90% points. Its count includes its share of the bonds, so a formally empty shell has one too.", "Energies are from the Fermi level, and states are counted down to −12 eV, or −17 for Hf 5d and Zr 4d. A shell may have gaps between its marks, so its centre is a mean and needn't be a level. Weight in a distant band can pull a mark far out, and the centre too.", "Densities of states are of both spins, and are converged to about 5%, except beside narrow peaks and in dips. Those at the Fermi level are averaged over about 0.1 eV, so beside a steep edge they take in its tail.", "The rest of the states lies in shells that aren't named, such as most elements' outer s, or in no orbital, as between the atoms. Most metals' empty p shells aren't projected on, so their neighbours' counts and shares take in part of that weight.", "These states are calculated without spin–orbit coupling, which would split Hf 5d.", "The remaining notes are on the crystal's structure and ground state.", "r²SCAN puts the magnetic metals Cr, Fe and Co too low in energy beside many of their compounds, so one that has been made can seem unstable, most of all where that element is among its competing phases.", "r²SCAN can give a metal moments that are too large, or that the real one lacks, and can choose the wrong order."], "caution": "The crystal's structure or ground state is in some doubt; see the notes after the results.", "values": {"filled_shells": {"Hf 5d": {"electrons_per_atom": 3.0, "centre_eV": -2.82, "lower_mark_eV": -4.7, "upper_mark_eV": -0.6}, "Zr 4d": {"electrons_per_atom": 3.1, "centre_eV": -2.77, "lower_mark_eV": -4.9, "upper_mark_eV": -0.5}, "Co 3d": {"electrons_per_atom": 7.7, "centre_eV": -2.61, "lower_mark_eV": -4.2, "upper_mark_eV": -1.5}, "Rh 4d": {"electrons_per_atom": 8.2, "centre_eV": -3.59, "lower_mark_eV": -4.7, "upper_mark_eV": -2.1}}, "states_at_the_fermi_level_per_eV_per_atom": 0.66, "mean_states_per_eV_per_atom_in_ranges_from_the_fermi_level": {"−1.5 to 0 eV": 0.5, "−0.3 to 0 eV": 0.51, "0 to 0.3 eV": 0.82, "0 to 1.5 eV": 1.11}, "shares_at_the_fermi_level_percent": {"Zr 4d": 29, "Hf 5d": 27, "Rh 4d": 18, "Co 3d": 10, "the rest": 16}, "states_at_the_fermi_level_per_eV_per_atom_of_its_element": {"Hf 5d": 0.72, "Zr 4d": 0.76, "Co 3d": 0.27, "Rh 4d": 0.47}}, "structure": {"cell": {"a": 6.475}, "sites": [["Hf", "4a", 0, 0, 0], ["Zr", "4b", 0.5, 0.5, 0.5], ["Co", "4c", 0.25, 0.25, 0.25], ["Rh", "4d", 0.75, 0.75, 0.75]], "relaxed_in": "r²SCAN", "starting_structure": "a calculated one from the Alexandria database"}, "ground_state": {"method": "r²SCAN", "program": "our DFT code", "energy_above_hull_meV_per_atom": 70, "magnetic_order": "ferromagnetic", "kind_of_order_is_decided_in_this_method": false}, "notes_on_the_results": {"notes": ["Within 1.5 eV of the Fermi level the density of states, per eV and atom and averaged over about 0.1 eV, is highest (1.47) at +1.40 eV. Within 1.5 eV of the Fermi level it is lowest (0.38) at −0.30 eV.", "The remaining notes are on the crystal's structure and ground state.", "The magnetic order is undecided, since the lowest states are too close to rank with confidence.", "A non-collinear magnetic order, of which none was calculated, is likely to be lower."]}, "run_times": {"this_property": ["Our DFT code, r²SCAN single point with density of states (4 atoms, 10×10×10 k-mesh, 18×18×18 k-mesh for the density of states, spin-polarised): 1.8 min on 4 vCPUs (Intel Xeon)."]}}